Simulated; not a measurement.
{"formula": "ScRuIrSn", "space_group": "F-43m", "property": "optical response and colour of a metal", "method": {"name": "r²SCAN", "program": "dft", "known_error": "In our tests on 21 metals, its reflectance near 633 nm missed the measured one by 4 percentage points in the median, but by 19 to 28 in copper, TiN and AuAl₂, and in an earlier test by 38 in VN."}, "notes": ["The spectrum is that of independent particles, without local fields or spin–orbit coupling. The free electrons' damping isn't calculated, but taken as 0.1 eV. The transitions between bands are smeared by 0.1 eV, and their lifetimes, which would smooth peaks and dips, are left out.", "A reflectance is a flat surface's at normal incidence, and the colour is that of its mirror reflection in daylight. They and ε are means over polarisations. The film is free-standing and has that mean ε, and the sunlight is AM1.5G. The sphere is far smaller than the wavelength, and a value for a range is a mean over photon energy. The dip is the lowest clear local minimum from 390 to 750 nm, and its place is only rough.", "The lowest plasmon is taken as the first energy at which ε₁ rises through zero with an ε₂ under 2, or under 5 if that zero is sharp. The strongest peak of energy loss can lie far higher. Over 8 eV ε₁ often grazes zero, so the plasmon can be many eV wide, and another zero could have counted. Its energy hasn't been tested against measurement."], "values": {"unscreened_plasma_energy_of_free_electrons_eV": 1.6, "lowest_plasmon_eV": 14.71, "interband_onset_eV": null, "reflectance_percent": {"450 nm": 43, "550 nm": 47, "633 nm": 53, "650 nm": 53}, "permittivity_at_633_nm": {"ε1": 8.9, "ε2": 25}, "dip_in_reflectance": {"wavelength_nm": 520, "reflectance_percent": 42}, "interband_ε2": {"0.5 eV": 23, "0.75 eV": 17, "1 eV": 18, "1.25 eV": 23, "1.5 eV": 27, "2 eV": 25, "3 eV": 15, "5 eV": 13}, "colour_CIELAB": {"L*": 75, "a*": 6, "b*": 6, "C*": 8}, "sunlight_absorbed_by_an_opaque_piece_percent": 50, "daylight_through_a_10_nm_film_percent": 25, "absorption_of_a_small_sphere_in_water_um2_per_um3": {"400 to 700 nm": 10, "700 to 1350 nm": 2.9}, "mean_interband_ε2_from_800_to_2500_nm": 21}, "structure": {"cell": {"a": 6.385}, "sites": [["Sc", "4a", 0, 0, 0], ["Ru", "4c", 0.25, 0.25, 0.25], ["Ir", "4d", 0.75, 0.75, 0.75], ["Sn", "4b", 0.5, 0.5, 0.5]], "relaxed_in": "r²SCAN", "starting_structure": "a calculated one from the Open Quantum Materials Database"}, "ground_state": {"method": "r²SCAN", "program": "dft", "energy_above_hull_meV_per_atom": 0, "magnetic_order": "none"}, "notes_on_the_results": {"notes": ["The mean ε₁ first rises through zero at 0.20 eV, but with an ε₂ of 50 that is too damped to count as a plasmon. The lowest zero that is sharp, or has little loss, is the plasmon at 14.71 eV.", "Up to 8 eV, the mean ε₂ of the transitions between bands has local peaks of 27 at 1.5 eV, 19 at 3.2 eV and 23 at 4.5 eV. It is already over 1 at 0.3 eV, the lowest energy that is looked at, so no onset is given. A clear window, in which it stays under 1 just above the plasmon, is looked for only where the plasmon lies under 5 eV.", "Between 0.5 and 5 eV, a small sphere of it in water absorbs with its most prominent peak at 2.28 eV, where its cross-section for each volume is 13 μm² per μm³ and ε is 3.9 + 15i. By 5 eV that cross-section has risen further, to 40. The sphere's plasmon needs ε₁ near −3.5 and a small ε₂."]}, "run_times": {"this_property": ["r²SCAN single point with independent-particle optics (4 atoms, 1,024 k-points, 36 empty bands): 2.5 min on 4 vCPUs (AMD EPYC)."]}}